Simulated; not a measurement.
{"formula": "Fr2SeF6", "space_group": "P-3m1", "property": "refractive index and optical absorption", "method": {"name": "r²SCAN by independent particles, moved to HSE06's gap, without excitons, local fields, phonons or spin–orbit coupling", "program": "dft", "known_error": "In our tests on 54 crystals with direct gaps over 1.2 eV, it missed the refractive index measured below the gap by 3% on average, while Abbe numbers were about a quarter too high, and absorption near the edge was often only half the measured."}, "notes": ["The onsets rest on HSE06's gap, which is too narrow in such halides, and leave out excitons, which lower a real edge and so take back part of that error. In our tests on five, that gap lay from 1.5 eV under the measured edge of absorption to 0.3 above it.", "Coordinates of k are in the reciprocal axes of the conventional cell.", "The remaining notes are on the crystal's structure and ground state.", "Nearly all the compounds of Fr from which the hull is built are copies of like elements' compounds, so a missing competing phase is likelier than usual.", "The gap of a halide in r²SCAN is typically 25 to 35% too narrow, by our tests."], "caution": "Some of these results are doubtful; see the notes after them.", "values": {"refractive_index_at_long_wavelengths": 1.67, "electronic_permittivity": 2.79, "refractive_index_at_589_nm": 1.7, "refractive_index_at_589_nm_by_polarisation": {"across c": 1.7, "along c": 1.69}, "birefringence_at_long_wavelengths": 0.013, "birefringence_at_589_nm": 0.012, "abbe_number": 38, "onset_of_direct_absorption_at_1_per_μm_eV": 5.71, "onset_above_band_gap_eV": 0.2, "onset_of_direct_absorption_at_10_per_μm_eV": 5.73, "direct_absorption_at_589_nm_per_μm": 0, "efficiency_of_an_ideal_solar_cell_0.5_μm_thick_by_direct_absorption_percent": 0.0}, "structure": {"cell": {"a": 6.404, "c": 5.127}, "sites": [["Fr", "2d", "1/3", "2/3", 0.2982], ["Se", "1a", 0, 0, 0], ["F", "6i", 0.1466, 0.8534, 0.7889]], "relaxed_in": "r²SCAN", "starting_structure": "a guess, made by putting other elements into another crystal's structure, with its cell estimated from like compounds, by learned potentials and a fit to DFT's volumes"}, "ground_state": {"method": "r²SCAN", "program": "dft", "energy_above_hull_meV_per_atom": 0, "magnetic_order": "none"}, "notes_on_the_results": {"notes": ["Every transition is moved up by 0.97 eV, which makes the least direct gap 5.71 eV, as in HSE06. The band gap in HSE06 is 5.51 eV, and without phonons nothing is absorbed between the two.", "The transition across r²SCAN's least direct gap, at a point near k = (0, 0, 0.29), is allowed: its Kane energy 2|p|²/m is 1.12 eV, as a mean over polarisations (0.00 across c and 3.4 along c).", "Some polarisation reaches 1 per μm at 5.71 eV, and at 5.84 eV all of them do, a spread of 0.13 eV. By axis, it is first reached at 5.84 eV across c and 5.71 eV along c.", "Up to 13 eV, the mean ε₂, smoothed by 0.1 eV, has peaks of 3.5 at 5.9 eV, 6.7 at 6.3 eV, 2.2 at 8.5 eV and 6.3 at 9.7 eV.", "Spin–orbit coupling, which is left out, narrows the least direct gap by 0.11 eV, and may move the onsets by as much."]}, "run_times": {"this_property": ["HSE06 single point with band energies (9 atoms, 36 k-points, bands at 3 k-points): 13 s on 16 vCPUs (Intel Xeon).", "r²SCAN single point with independent-particle optics, 2 runs (9 atoms, 150 k-points): 25 s (1 k-point for the optics, 22 empty bands) and 11 min (36 empty bands, k·p interpolation between the k-points) on 4 vCPUs (Intel Xeon).", "Together these used 48 vCPU-minutes."]}}